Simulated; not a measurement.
{"property": "capture of carriers at a defect's level", "host": "α-Al₂O₃", "formula": "Al2O3", "space_group": "R-3c", "defect": "Ca on a site of Al next to Hf on a site of Al", "symbol": "Ca_Al–Hf_Al", "level": "(+1/0)", "series": ["Capture at the levels of Ca_Al–Hf_Al in α-Al₂O₃", "Capture at the (+1/0) level of Ca_Al in α-Al₂O₃, alone and with a neighbouring defect", "Capture at the (+1/0) level of Hf_Al in α-Al₂O₃, alone and with a neighbouring defect"], "method": "Every value is calculated by DFT, and not measured, in our plane-wave PAW DFT code. Each is under its method's name: the screened hybrid HSE06; DD-r²SCAN, which is r²SCAN with a share of 1/ε∞ = 0.322 of unscreened exact exchange; the middle-range hybrid HISS; or plain r²SCAN, whose gap is too narrow. The cell has 190 sites, on r²SCAN's lattice, with one mean-value k-point and smooth cutoffs centred on 510 eV (HSE06 and HISS) and 540 eV (DD-r²SCAN and r²SCAN). Each charge's start came from a search of many sites, shapes and spins in r²SCAN and HSE06, on an earlier build. HSE06 relaxed those starts. To find two states that a downhill path joins, one charge's structure is then given the other charge and relaxed. Each method relaxed both states at those spins, and followed each along the line through the minima, with closed shells kept unpolarised. Lower electronic states were searched for at both minima's structures, and not at the other points. The points take a looser SCF tolerance than the default, which moved a test's energy by under 0.2 meV. Where the carrier leaves its orbital on the defect, the difference of the two curves is extended as a straight line. Levels have Kumagai and Oba's correction (Phys. Rev. B 89, 195205), and count from that method's own band edges. The ions beyond the cell are added, as a second vibration that a point charge displaces, to the relaxation energies, Huang–Rhys factors, light, barriers and cross-sections. Cross-sections follow Alkauskas, Yan and Van de Walle (Phys. Rev. B 90, 075202), on each method's anharmonic curves. All take HSE06's electron–phonon coupling with the bands within 26 meV of the edge, uncorrected for the cell's charge, and a point charge's Sommerfeld factor at HSE06's harmonic mean mass. That analysis is by our own code. There is no spin–orbit coupling, dispersion term, vibrational entropy or narrowing of the gap by vibrations.", "lab_check": {"result": "This kind missed most of the marks that were set before it was compared with measurements. Only its levels passed. The figures are HSE06's, mostly for Si, Ge and GaN, and no gate oxide or silicon nitride was checked.", "levels": "Passed in HSE06 and DD-r²SCAN, and missed in the other two. 55 of 57 were found, and missed by 0.13 eV on average (10% of the gap), and by up to 0.67. DD-r²SCAN's missed by 0.13, HISS's by 0.18 and r²SCAN's by 0.28. Differences within a host missed by 0.14 eV, which is 90% of their mean size, though those over 0.2 eV had the right sign in 93% of pairs. The only three in oxides (Ga₂O₃ and ZnO) were all about 0.4 eV too shallow (34 to 71% of their depth). HSE06's gaps of GaN and AlN are 8% too narrow, and the other hybrids' 5 to 16% too wide. Oxides' gaps may be further off.", "relaxation_energies": "Missed. 20 were too large by 0.17 eV on average (53% of the measured mean), as an offset and not a factor, and the other hybrids' were larger still. In GaN about 0.07 eV of that comes from how the measured ones are defined. Changes within a host were good to 28%, and those over 0.1 eV had the right sign in 96% of pairs. Ten phonon energies were 37% too low, largely as they leave out the ions beyond the cell.", "light": "Missed. All 16 energies were too low, by 0.45 eV on average (17%; DD-r²SCAN's missed by 12% and HISS's by 11%) and by up to 1.3 in ZnO, though changes over 0.2 eV within a host all had the right sign. Ten widths in GaN were within 11% on average, but their order was unreliable.", "cross_sections": "Missed badly. 30 of 44 got a value. The 16 that release under three times their relaxation energy were off by a median factor of 10, and by up to 10⁵. The other 14 were off by a median factor of about 6,000, and by up to 10¹⁰ or more, nearly all too low, as were all 7 at attractive centres.", "barriers": "Missed. The cross-sections' own had a value for only 11, which missed by 0.02 eV on average, or as much as their size. Of the 16 classical barriers on the curves, 8 were under 0.1 eV, and the rest were 0.12 to 2.3 eV. So a high barrier or a small cross-section here doesn't show that the real capture is slow."}, "known_error": "A random sample, of 69 levels of 25 defects, was repeated in HSE06 in a cell about twice as large, at one k-point. In gaps over 2 eV the levels moved by 0.3% of the gap on average, the relaxation energies by 1.5% of their mean and the barriers by 5% of theirs. In narrower gaps those were 1.3%, 7% and 27%, the last mostly in a few cases. Cross-sections typically moved under twofold, but at worst by over 10⁵ (in Ge). By the later, fuller set of those repeats, about one in nine distances between the minima, and one in seven Huang–Rhys factors, moved by 10% or more. Searching 26 crossings in all coordinates changed their barriers by about 20% of their mean, and lowered 5 by over 0.1 eV. In a small cell, VASP's HSE06 repeated 172 sums of the two relaxation energies to 0.3% of their mean in the wider gaps, and to 0.5% in the narrower. In one more it ended in another electronic state, and was 55% higher. A barrier that rests on an extended curve is rough. Searching 61 defects again, with three times the random moves, found a lower state at 7 of their 183 stable charges (4%).", "definitions": "Q is the mass-weighted distance along the straight line from the higher charge's minimum (x = 0) to the lower's (x = 1). A charge's relaxation energy is its energy at the other's structure above its own minimum. Its phonon energy is from the cell's curvature along Q about that minimum, and its Huang–Rhys factor counts the phonons in its relaxation. A barrier on the curves is the least classical energy at which the two states meet, with the carrier at its band's edge. Tunnelling or a crossing off the line can make a real activation energy far lower, and a repulsive centre's field adds to it. Marcus's is (released − λ)²/4λ, for the mean relaxation energy λ, where the two are within twofold. A capture is inverted if it releases more than the final charge's relaxation energy. Light's energies are vertical ones, between the level and that band's edge. They're given where they lie in the gap and both charges keep the carrier on the defect, and don't show that it glows. A width is at half height, for a Gaussian. It takes one vibration along the line for all those in the cell, and so is narrower than they would give wherever soft and stiff ones both take part. A cross-section is for direct capture by many phonons alone, into one final structure, and is the coefficient over √(3kT/m), with the density-of-states mass. It leaves out capture through excited or hydrogen-like states, other vibrations, Auger capture and light, so a real one can be far larger. The carrier is taken to be in its band, though many oxides trap holes by themselves. A host's atom between the sites, with an empty site beside it, has sometimes just swung aside by about 1 Å, with its bonds whole. A small v is a vacancy.", "notes_with_values_in_HSE06_unless_they_name_another_method": ["Some of these results are doubtful; see the notes after them."], "band_gap_eV": {"HSE06": 8.11, "DD-r²SCAN": 10.15, "HISS": 9.45, "r²SCAN": 7.15}, "level_above_valence_band_eV": {"HSE06": 0.69, "DD-r²SCAN": 1.64, "HISS": 1.1, "r²SCAN": 0.1}, "distance_between_the_minima_u½Å": {"HSE06": 1.73, "DD-r²SCAN": 1.93, "HISS": 1.85, "r²SCAN": 1.45}, "longest_move_of_an_atom_Å": {"HSE06": 0.17, "DD-r²SCAN": 0.2, "HISS": 0.19, "r²SCAN": 0.13}, "part_of_each_relaxation_energy_from_ions_beyond_the_cell_eV": 0.39, "states": [{"charge": 1, "net_spin_μB": 1, "structure_in_HSE06": "One Ca lies 0.42 Å from a 6-fold site of Al, with 6 O at 2.06 to 2.41 Å. One Hf lies on a 6-fold site of Al, with 6 O at 2.00 to 2.08 Å. Those two atoms are 3.05 Å apart.", "relaxation_is_a_rough_one_from_an_extended_curve_in": "HSE06 and r²SCAN", "relaxation_energy_eV": {"HSE06": 1.19, "DD-r²SCAN": 1.47, "HISS": 1.45, "r²SCAN": 0.74}, "phonon_energy_meV": {"HSE06": 52, "DD-r²SCAN": 53, "HISS": 55, "r²SCAN": 39}, "Huang_Rhys_factor": {"HSE06": 19.0, "DD-r²SCAN": 24.0, "HISS": 23.0, "r²SCAN": 12.0}}, {"charge": 0, "net_spin_μB": 0, "structure_in_HSE06": "One Ca lies 0.37 Å from a 6-fold site of Al, with 6 O at 2.06 to 2.36 Å. One Hf lies on a 6-fold site of Al, with 6 O at 2.01 to 2.06 Å. Those two atoms are 3.01 Å apart.", "relaxation_energy_eV": {"HSE06": 1.71, "DD-r²SCAN": 1.91, "HISS": 1.93, "r²SCAN": 1.25}, "phonon_energy_meV": {"HSE06": 61, "DD-r²SCAN": 60, "HISS": 62, "r²SCAN": 60}, "Huang_Rhys_factor": {"HSE06": 25.0, "DD-r²SCAN": 29.0, "HISS": 28.0, "r²SCAN": 18.0}}], "electron_capture": {"reaction": "Ca_Al–Hf_Al(+1) + e⁻ → Ca_Al–Hf_Al(0)", "centre": "attractive", "energy_released_eV": {"HSE06": 7.42, "DD-r²SCAN": 8.51, "HISS": 8.35, "r²SCAN": 7.05}, "barrier_on_the_curves_eV": {"HSE06": "over 2.5", "DD-r²SCAN": "over 2.5", "HISS": "over 2.5", "r²SCAN": "over 2.5"}, "Marcus's_barrier_eV": {"HSE06": "over 2.5", "DD-r²SCAN": "over 2.5", "HISS": "over 2.5", "r²SCAN": "over 2.5"}, "emitted_light_eV": {"HSE06": 5.71, "DD-r²SCAN": 6.6, "HISS": 6.42, "r²SCAN": 5.8}, "its_width_at_0_K_eV": {"HSE06": 0.85, "DD-r²SCAN": 0.87, "HISS": 0.9, "r²SCAN": 0.8}, "absorbed_light_that_frees_the_carrier_eV": {"DD-r²SCAN": 9.98}, "doubts_on_the_cross_section": "In HSE06 the capture releases over three times its relaxation energy, where one vibration gives far too little, and other routes usually take over. An attractive centre often captures much faster through its hydrogen-like states.", "direct_multiphonon_cross_section_at_300_K_cm²": {"HSE06": "under 1e-24", "DD-r²SCAN": "under 1e-24", "HISS": "under 1e-24", "r²SCAN": "under 1e-24"}, "in_HSE06": {"coupling_eV_per_u½Å": 0.016, "coupling_taken_at": "Ca_Al–Hf_Al(+1)", "Sommerfeld_factor_at_300_K": 10.0}}, "hole_capture": {"reaction": "Ca_Al–Hf_Al(0) + h⁺ → Ca_Al–Hf_Al(+1)", "centre": "neutral", "energy_released_eV": {"HSE06": 0.69, "DD-r²SCAN": 1.64, "HISS": 1.1, "r²SCAN": 0.1}, "barrier_rests_on_an_extended_curve_in": "HSE06, DD-r²SCAN, HISS and r²SCAN", "barrier_on_the_curves_eV": {"HSE06": 0.07, "DD-r²SCAN": 0.01, "HISS": 0.03}, "Marcus's_barrier_eV": {"HSE06": 0.1, "DD-r²SCAN": 0.0, "HISS": 0.05, "r²SCAN": 0.2}, "emitted_light_eV": {"DD-r²SCAN": 0.16}, "absorbed_light_that_frees_the_carrier_eV": {"HSE06": 2.4, "DD-r²SCAN": 3.55, "HISS": 3.03, "r²SCAN": 1.35}, "doubts_on_the_cross_section": "The coupling along the line is very weak, as it is where symmetry forbids it, so other vibrations, or a band just past the edge, may carry the capture.", "direct_multiphonon_cross_section_at_300_K_cm²": {"HSE06": 2.6e-18, "DD-r²SCAN": 1.8e-17, "HISS": 6.3e-18, "r²SCAN": 1.2e-19}, "its_range_among_the_hybrids_in_decades": 0.8, "in_HSE06": {"coupling_eV_per_u½Å": 0.0015, "coupling_taken_at": "Ca_Al–Hf_Al(+1)", "Sommerfeld_factor_at_300_K": 1.0, "coefficient_at_300_K_cm³_per_s": 2.1e-11, "cross_section_cm²": {"150 K": 3.3e-18, "450 K": 2.5e-18}, "its_activation_energy_near_300_K_eV": 0.0}}, "agreement_between_methods": {"the_level_lies": {"in the gap's lower half": "HSE06, DD-r²SCAN, HISS and r²SCAN"}, "the_lower_barrier_on_the_curves_is": {"the hole's": "HSE06, DD-r²SCAN, HISS and r²SCAN"}, "the_electron's_capture_is": {"inverted": "HSE06, DD-r²SCAN, HISS and r²SCAN"}, "the_hole's_capture_is": {"not inverted": "HSE06, HISS and r²SCAN", "inverted": "DD-r²SCAN"}, "range_of_λ_among_the_hybrids_as_percent_of_its_mean": 15}, "atoms_in_HSE06": {"orbital_that_takes_the_carrier": "By Löwdin's projections at x = 0.5 and one k-point, which can make like atoms differ, it has 41% on O9 (mostly p) and 36% on O12 (mostly p), and 11% on the half of the atoms that is furthest from the defect.", "bonds_and_near_distances_that_change_most_Å_from_+1_to_0": ["O9–O12 2.12 → 2.35", "O12–Al2 2.182 → 2.021", "Al4–O12 1.950 → 1.804", "O10–Ca1 2.970 → 3.063", "Al2–O11 1.805 → 1.892", "Al1–O9 1.878 → 1.793", "Al3–O15 1.894 → 1.978"], "columns": "atom | place at x = 0, in Å from the defect's middle | move to x = 1, in Å | moments at x = 0 and 1, in μB | Bader charges likewise", "nearest_atoms": ["Ca1 | 0.05 -0.01 1.52 | -0.08 0.01 -0.03 | 0.03 0.00 | 1.55 1.53", "Hf1 | -0.05 0.01 -1.52 | 0.01 -0.01 0.00 | 0.00 0.00 | 2.75 2.74", "O1 | -1.03 1.50 -2.42 | 0.00 0.00 0.00 | 0.00 0.00 | -1.61 -1.62", "O2 | -0.84 -1.61 -2.42 | 0.00 0.00 -0.01 | 0.00 0.00 | -1.61 -1.61", "O3 | 1.75 0.11 -2.43 | 0.00 0.00 0.00 | 0.00 0.00 | -1.61 -1.61", "O4 | -1.63 0.02 -0.21 | -0.02 -0.01 -0.02 | 0.00 0.00 | -1.58 -1.59", "O5 | -0.91 1.76 2.00 | -0.01 0.03 0.01 | 0.00 0.00 | -1.67 -1.67", "O6 | -1.13 -1.63 2.00 | -0.01 -0.03 0.00 | 0.00 0.00 | -1.67 -1.67", "O7 | 0.79 1.37 -0.21 | -0.02 0.02 -0.02 | 0.00 0.00 | -1.59 -1.59", "O8 | 0.76 -1.40 -0.23 | 0.00 0.00 0.00 | 0.00 0.00 | -1.60 -1.59", "O9 | 2.11 -0.20 2.02 | -0.16 0.07 -0.01 | 0.40 0.00 | -1.34 -1.67", "O10 | 0.89 1.33 4.04 | -0.01 0.03 0.04 | 0.01 0.00 | -1.71 -1.72", "O11 | 0.66 -1.46 4.08 | 0.03 -0.01 0.00 | 0.00 0.00 | -1.73 -1.73", "Al1 | 2.45 1.44 2.86 | -0.04 -0.04 -0.04 | 0.01 0.00 | 2.59 2.59", "Al2 | 2.33 -1.42 3.41 | 0.07 0.05 -0.12 | 0.01 0.00 | 2.58 2.59", "O12 | 3.87 -1.37 1.86 | 0.03 -0.08 0.07 | 0.45 0.00 | -1.32 -1.72", "O13 | -0.75 4.11 1.94 | -0.01 0.02 0.00 | 0.00 0.00 | -1.72 -1.72", "O14 | -3.24 -2.68 1.94 | -0.01 -0.01 0.00 | 0.00 0.00 | -1.72 -1.72", "Al3 | 4.77 0.07 1.06 | -0.04 -0.08 0.06 | 0.01 0.00 | 2.59 2.59", "Al4 | 4.76 -2.79 2.85 | 0.00 0.02 -0.05 | 0.01 0.00 | 2.59 2.59", "O15 | 5.46 1.29 -0.21 | 0.00 -0.02 0.01 | 0.00 0.00 | -1.72 -1.72"]}, "curves_in_HSE06": {"columns": "x | Q in u½Å | the cell's energy in eV above its own minimum, of Ca_Al–Hf_Al(+1) | of Ca_Al–Hf_Al(0). Brackets mark a point that the curve leaves out, as one charge's electrons are changing their state there or before it, and a dash one that wasn't obtained.", "points": ["-1.55 | -2.69 | 2.609 | 8.340", "-1.15 | -1.99 | 1.408 | 5.948", "-0.76 | -1.32 | 0.609 | 4.021", "-0.39 | -0.67 | 0.152 | 2.498", "0.00 | 0.00 | 0.000 | 1.311", "0.25 | 0.43 | 0.060 | 0.743", "0.50 | 0.87 | 0.228 | 0.333", "0.75 | 1.30 | 0.468 | 0.084", "1.00 | 1.73 | (0.653) | 0.000", "1.32 | 2.29 | (0.820) | 0.144", "1.66 | 2.87 | – | 0.607", "1.99 | 3.45 | – | 1.409", "2.34 | 4.05 | – | 2.611"]}, "host_crystal": {"primitive_cell_Å": ["-4.7596 0.0000 0.0000", "2.3798 -4.1219 0.0000", "-2.3798 1.3740 4.3321"], "supercell_matrix": [[-2, -3, -1], [0, 2, -1], [3, 0, -1]], "nearest_image_Å": 12.7, "means_over_directions_in_r²SCAN": {"optical_permittivity": 3.1, "static_permittivity": 10.1, "mean_longitudinal_optical_phonon_meV": 108}, "masses_of_one_band_and_valley_in_HSE06": {"electron": {"density_of_states": 0.38, "harmonic_mean": 0.38}, "hole": {"density_of_states": 2.1, "harmonic_mean": 0.9}}}, "notes_on_the_results": {"notes_with_values_in_HSE06_unless_they_name_another_method": ["In HISS the carrier changes its orbital on the defect between the minima. The curves keep to one orbital, so barriers beyond that change are less sure."]}, "run_times": ["HSE06 relaxation and search for lower electronic states in our DFT code, 3 runs (190 atoms): 21 to 25 s each on one H100.", "HSE06 in our DFT code: both charges' relaxations, the points of both curves, and the searches for lower electronic states (190 atoms): 198 s on one H100.", "HSE06 relaxation of the perfect supercell, and band edges in the primitive cell, in our DFT code (190 atoms): 22 s on one H200.", "HSE06 electron–phonon couplings with the band edges in our DFT code (190 atoms): 110 s on one H100.", "DD-r²SCAN in our DFT code: both charges' relaxations, the points of both curves, and the searches for lower electronic states (190 atoms): 241 s on one H100.", "DD-r²SCAN relaxation of the perfect supercell, and band edges in the primitive cell, in our DFT code (190 atoms): 14 s on one H200.", "HISS in our DFT code: both charges' relaxations, the points of both curves, and the searches for lower electronic states (190 atoms): 237 s on one H100.", "HISS relaxation of the perfect supercell, and band edges in the primitive cell, in our DFT code (190 atoms): 28 s on one H200.", "r²SCAN in our DFT code: both charges' relaxations, the points of both curves, and the searches for lower electronic states (190 atoms): 618 s on 32 vCPUs (AMD EPYC 9755).", "r²SCAN relaxation of the perfect supercell, and band edges in the primitive cell, in our DFT code (190 atoms): 12 s on 32 vCPUs (AMD EPYC)."]}